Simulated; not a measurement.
{"property": "XPS core-level shifts at a defect", "host": "α-Al₂O₃", "formula": "Al2O3", "space_group": "R-3c", "defect": "Bi on a site of Al", "symbol": "Bi_Al(0)", "charge": 0, "series": ["Core-level shifts of Bi in α-Al₂O₃", "Core-level shifts of the host's atoms around a guest on a site of Al in α-Al₂O₃"], "method": "Every value is calculated by DFT, and not measured, in the plane-wave PAW program VASP 6.6.1. The cell has 190 sites, on a lattice from r²SCAN in our DFT code, with one mean-value k-point, a cutoff of 410 eV and the PAW files Al_GW, Bi_d and O. The start is the lowest state of this charge in an earlier search of many sites, shapes and spins, in r²SCAN and HSE06. Its relaxation is in the meta-GGA r²SCAN, as a closed shell. That state's bonds, charges and core levels are used to choose at most three atoms, within 5.5 Å of the defect. On that structure, r²SCAN, the screened hybrid HSE06 and the GGA PBEsol give each one's binding energy as the difference of two total energies (ΔSCF), without and with a whole core hole. Its electron leaves the cell, the valence electrons relax, and the atoms and the other core electrons are held. The hole has no spin, and there is no spin–orbit coupling. Such an energy holds a constant of the PAW file, so only its shift is given, from a reference in the same supercell. Our own code aligns each cell with the perfect one by its far atoms' core levels, and takes out the potential of a charged defect's images, as Kumagai and Oba's point charges (Phys. Rev. B 89, 195205) in the crystal's calculated static permittivity. Bader charges are from critic2, with the smooth valence density summed in the whole density's basins, so they can differ from all-electron ones. The warm-ups start from neutral atoms' density, which in a charged cell draws a harmless warning from VASP's mixer (BRMIX).", "definitions": "A positive shift is to a higher binding energy. It's that between two peaks of one sample, with one Fermi level, in the limit of few defects. A defect that moves the Fermi level also moves all the peaks together, which isn't counted. A charged defect's own potential is counted, with no screening by free carriers or by a nearby defect of the other sign. The initial-state part is from the Kohn–Sham core level in the ground state, and the screening part is the rest, which is negative where the electrons screen the hole better than at the reference. The final state is the one that an SCF with a closed shell reached, and there are no satellites, widths or intensities. Few atoms lie beside a dilute defect, so a shift doesn't show that its peak could be seen. A small v is a vacancy.", "lab_check": "This method missed its lab check, whose mark was a mean miss of 25%. On 36 shifts of a host's atom with one or two known bonds changed, r²SCAN's mean miss was 0.63 eV, or 56% of the measured shifts' mean size (59% in HSE06 and 52% in PBEsol). Of the 34 that were measured at 0.3 eV or more, it gave 33 the right sign and 1 almost no shift, but it gave the smaller shift of Si–H in silicon the wrong sign. All are lines of O, C, Si, Ge or As, so no metal's line was checked, and none was measured at a lone defect in a bulk crystal. They are of the same bond at a surface, at an interface or in a film, where its strain, screening and charge differ. Our shift was too large in 13 of the 14 where our defect was charged (mostly O–H), and too small in 15 of the 22 where it was neutral. On 6 shifts between two forms of a guest, mostly in heavily doped or implanted samples, r²SCAN's mean miss was 2.55 eV (89%), with every sign right. Most of that miss is from two shifts in SiO₂ between forms of opposite charge, which it made about 2.5 times too large.", "known_error": "In our tests in r²SCAN, a cell about twice as large moved 35 shifts at 16 charged defects by a mean 0.02 eV (1.5% of their mean size) and at most 0.08, and 12 shifts at 6 neutral ones by a mean 0.04 eV (6%) and at most 0.15, at a deep defect in silicon. A cutoff of 600 eV with harder PAW files for the light elements moved 20 shifts by a mean 0.01 eV (0.7%). Like atoms' core levels in the perfect cells differ by up to 0.04 eV, and mostly by under 0.01, so a shift of under 0.1 eV means little. Searching 47 defects again, with three times the random moves, found a state that was over 0.1 eV lower at 5 of their 154 stable charges (3%), all in oxides.", "notes": ["Bi's PAW file holds its 5s and 5p shells frozen. It wasn't tested, but in our tests on gas molecules such files made W's and Pt's 4f shifts 31 and 4% larger than all-electron ΔSCF's in PySCF."], "lines": [{"line": "Bi 4f", "atom": "Bi1", "which": "the defect's own Bi", "neighbours_in_r²SCAN": "6 O at 2.14 to 2.34 Å", "Bader_charge_in_r²SCAN_e": 1.97, "against": "the line of Bi_Al(+2) in the same crystal", "shift_eV": {"r²SCAN": -2.39, "HSE06": -2.53, "PBEsol": -2.27}, "agreement_between_methods": "The three methods agree on the sign. They span 0.26 eV, or 11% of their mean size.", "parts_in_r²SCAN_eV": {"initial_state": -2.66, "screening": 0.27}, "alignment_and_images_included_in_r²SCAN_eV": -0.68, "reference_sites_in_r²SCAN": [{"neighbours": "6 O at 2.01 to 2.12 Å", "Bader_charge_e": 2.61}]}, {"line": "O 1s", "atom": "O3", "which": "the O whose bonds the defect changes most, or one of several such, which is on or near a site of its own, 2.1 Å from the nearest part of the defect", "neighbours_in_r²SCAN": "3 Al at 1.80 to 1.93 Å, 1 Bi at 2.15 Å and 1 O at 2.30 Å", "Bader_charge_in_r²SCAN_e": -1.57, "against": "the line of O in the perfect crystal", "shift_eV": {"r²SCAN": -0.61, "HSE06": -0.58, "PBEsol": -0.56}, "agreement_between_methods": "The three methods agree on the sign. They span 0.05 eV, or 9% of their mean size.", "parts_in_r²SCAN_eV": {"initial_state": -0.27, "screening": -0.34}, "alignment_and_images_included_in_r²SCAN_eV": 0.15, "reference_sites_in_r²SCAN": [{"neighbours": "4 Al at 1.86 to 1.97 Å", "Bader_charge_e": -1.67}]}, {"line": "O 1s", "atom": "O13", "which": "of the O at and around the defect, the one with the largest positive initial-state shift, which is on or near a site of its own, 3.1 Å from the nearest part of the defect", "neighbours_in_r²SCAN": "4 Al at 1.87 to 2.05 Å", "Bader_charge_in_r²SCAN_e": -1.67, "against": "the line of O in the perfect crystal", "shift_eV": {"r²SCAN": 0.01, "HSE06": 0.02, "PBEsol": 0.01}, "agreement_between_methods": "The three methods agree that it's within 0.1 eV of zero. They span 0.01 eV.", "parts_in_r²SCAN_eV": {"initial_state": 0.21, "screening": -0.2}, "alignment_and_images_included_in_r²SCAN_eV": 0.15, "reference_sites_in_r²SCAN": [{"neighbours": "4 Al at 1.86 to 1.97 Å", "Bader_charge_e": -1.67}]}], "structure_in_r²SCAN": {"shape": "One Bi lies 0.36 Å from a 6-fold site of Al, with 6 O at 2.14 to 2.34 Å.", "largest_force_eV_per_Å": 0.02, "triplet_above_the_closed_shell_at_this_structure_and_k_point_eV": 4.5, "nearest_and_most_shifted_atoms": {"columns": "atom, x, y and z (Å from the defect's middle), Bader charge (e), and initial-state shift (eV; Al 2p, Bi 4f and O 1s) from its own site in the perfect crystal, or for one of the defect's own atoms from its reference", "rows": ["Bi1 0.000 0.000 0.000 +1.97 -2.66", "O2 1.136 -1.747 0.506 -1.57 -0.27", "O3 0.946 1.858 0.506 -1.57 -0.27", "O4 -2.082 -0.110 0.506 -1.57 -0.27", "O5 -0.819 -1.303 -1.764 -1.60 -0.06", "O6 1.538 -0.058 -1.763 -1.60 -0.06", "O7 -0.718 1.361 -1.764 -1.60 -0.06", "Al8 0.023 2.838 -0.874 +2.51 +0.04", "Al9 -2.469 -1.400 -0.874 +2.51 +0.04", "Al10 2.447 -1.438 -0.874 +2.51 +0.04", "Al11 0.000 0.000 -2.991 +2.51 -0.03", "O12 -0.727 -1.464 2.576 -1.67 +0.21", "O13 1.632 0.103 2.576 -1.67 +0.21", "O14 -0.904 1.363 2.576 -1.67 +0.21", "O15 -1.444 2.742 0.471 -1.67 +0.13", "O16 -1.652 -2.622 0.471 -1.67 +0.12", "O17 3.233 -2.697 0.454 -1.66 -0.27", "O18 0.720 4.148 0.454 -1.66 -0.27", "O19 -3.952 -1.451 0.453 -1.66 -0.28"]}, "references": {"Bi_Al(+2)": "One Bi lies on a 6-fold site of Al, with 6 O at 2.01 to 2.12 Å."}, "primitive_cell_Å": ["-4.7596 0.0000 0.0000", "2.3798 -4.1219 0.0000", "-2.3798 1.3740 4.3321"], "supercell_matrix": [[-2, -3, -1], [0, 2, -1], [3, 0, -1]], "nearest_image_Å": 12.7}, "run_times": ["r²SCAN relaxation in VASP, with core levels and a triplet's single point, 2 runs (190 atoms): 541 to 1,005 s each on 16 vCPUs (AMD EPYC).", "r²SCAN relaxation of the perfect cell in VASP, with core levels and Bader charges (190 atoms): 284 s on 16 vCPUs (AMD EPYC).", "r²SCAN single point in VASP, and its Bader charges in critic2, 3 runs (190 atoms): 145 to 226 s each on 16 vCPUs (AMD EPYC, Intel Xeon).", "r²SCAN single points without a core hole and with each, in VASP, from a semilocal warm-up, 3 runs (190 atoms): 305 to 1,019 s each on 16 vCPUs (AMD EPYC).", "HSE06 single point without a core hole, in VASP, from a semilocal warm-up, 3 runs (190 atoms): 965 to 1,475 s each on 16 vCPUs (AMD EPYC).", "HSE06 single point with a core hole, in VASP, from a semilocal warm-up, 5 runs (190 atoms): 845 to 1,412 s each on 16 vCPUs (AMD EPYC, Intel Xeon).", "PBEsol single points without a core hole and with each, in VASP, from a semilocal warm-up, 3 runs (190 atoms): 204 to 476 s each on 16 vCPUs (AMD EPYC, Intel Xeon).", "PBEsol single point without a core hole, in VASP, from a semilocal warm-up (190 atoms): 63 s on 16 vCPUs (Intel Xeon)."]}